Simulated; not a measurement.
{"formula": "GaAs", "space_group": "F-43m", "property": "point defect", "of": {"defect": "Ca on Ga's site"}, "method": {"name": "r²SCAN supercell at one k-point, searched from several starting structures in PBEsol, corrected for its size, and set against HSE06's band edges, with the energies of the states that are stable or nearly so from a larger supercell of 128 atoms", "program": "VASP 6.6.1, with our DFT code for the band edges and the permittivity, and pydefect 0.10.1 for the correction", "known_error": "Twenty-four acceptors' levels were 0.26 eV from measured ones on average, and mostly too deep; formation energies were 0.5 eV off for Schottky and Frenkel pairs, nearly all in halides, and a like calculation of neutral oxygen vacancies was 0.8 eV off; those tests had no larger supercell, with which 21 acceptors' error fell from 0.22 to 0.16 eV."}, "notes": ["Charges from +1 to −1 were calculated, in a supercell of 54 atoms whose images lie 12.0 Å apart. There, at one mean-value k-point, away from Γ, VASP relaxed eleven defect structures with PBEsol, and then, with r²SCAN, the best at each charge that the defect held. A relaxation stops, often at its first step in the second functional, once it is predicted to gain under 4 meV more in the first or 8 meV in the second, and that gain is counted. One that runs out of steps may have up to 50 meV left. The size correction (after Kumagai and Oba) uses a static permittivity of 13.6.", "This Ca has no valence electron left to give once the defect's charge is −1, so at +1 the further holes are on the host's atoms. Only the nearest neighbours are listed, so longer bonds may be left out."], "caution": "Some of these results are doubtful; see the notes after them.", "values": {"host_band_gap_eV": 1.35, "stable_charges": null, "transition_levels": [{"charges": "+1/-1", "above_valence_band_eV": null, "below_conduction_band_eV": null}], "formation_energy_with_fermi_level_at_valence_band_top_eV": {"+1": null, "-1": 2.74}, "formation_energy_with_fermi_level_in_mid_gap_eV": 2.07, "growth_for_these_energies": {"favours_the_defect": "most", "chemical_potentials_from_elements_at_0_K_eV": {"Ca": -2.54, "Ga": -0.85}, "in_equilibrium_with": ["solid CaAs₃ from the Materials Project", "solid Ca₅Ga₂As₆ from the Materials Project"]}}, "structure": {"cell": {"a": 5.666}, "sites": [["Ga", "4a", 0, 0, 0], ["As", "4c", 0.25, 0.25, 0.25]], "relaxed_in": "r²SCAN", "starting_structure": "a measured one from the Crystallography Open Database"}, "ground_state": {"method": "r²SCAN", "program": "our DFT code", "energy_above_hull_meV_per_atom": 0, "magnetic_order": "none"}, "notes_on_the_results": {"notes": ["Aligned by the mean electrostatic potential, HSE06's valence-band top lies 0.16 eV below r²SCAN's, and its conduction-band bottom 0.25 eV above r²SCAN's, whose gap is 0.94 eV with the supercell's settings. Unless it is said below, a deep level stays put while those edges move, so its depth changes by that edge's shift.", "With r²SCAN, VASP also relaxed the states that are stable or nearly so in a larger supercell, of 128 atoms whose images lie 16.0 Å apart, and corrected them likewise. That changed their energies by +0.01 eV at 0, +0.16 eV at 0 with the hole trapped, +0.17 eV at 0 with the hole trapped in another way and −0.27 eV at −1. The results include those changes, while the structures, the relaxation that follows a capture and the energy of any state that wasn't run there are the first cell's. Counting from the valence-band top, the first cell alone gave (0/−1) at 0.67 eV. Not all of that is settled. A still larger cell might move (+1/−1) and the formation energy by up to as much again, either way.", "Not every state passed its checks in the larger supercell: at a charge of +1, a carrier that was held in the first cell didn't stay localised there. So that cell gives no settled energy at a charge of +1. Any figure for that charge is only rough, and takes its change from the nearest states that passed, as +0.01 eV at +1. That leaves the list of stable charges and the level (+1/−1) unsettled.", "The structure changes from the first supercell to the larger, by about 0.7 Å at a charge of −1. So the energy at such a charge is that of the new form, while any structure that is described for it is the first cell's, which a larger crystal may not have.", "At a charge of −1, it has 4 As at 2.73 to 2.79 Å, where Ga had 4 As at 2.45 Å, and lies 0.8 Å off the site, and one As atom has moved 1.0 Å away from the defect's site. At a charge of +1, it has 4 As at 2.76 to 2.95 Å, where Ga had 4 As at 2.45 Å, and lies 1.1 Å off the site, and one As atom has moved 0.9 Å away from the defect's site.", "No figures are given for its capture of an electron at a charge of 0, since the larger supercell changed the energies of the two charges very unequally, but the atoms' relaxation between them was calculated only in the smaller one.", "This method gives each carrier all of its band edge's move from r²SCAN to HSE06, or none of it, though a carrier may really take a part. Carriers that several atoms near the defect share, or that spread widely only in the larger supercell, are given none, which may leave the calculated state too low at a charge of +1. Carriers in a wide orbital are given all of it, which raises the calculated state by 0.2 eV at a charge of 0, and may be too much. So the energy at a charge of +1 turns on that, and isn't settled. That leaves the same results unsettled.", "These numbers aren't settled, and are only for information. The charges that came out stable are +1 and −1. With the Fermi level at the valence-band top, the formation energy came out at 2.15 eV at a charge of +1. Counted from the valence-band top, the runs put the level (+1/−1) at 0.30 eV.", "With the Fermi level at the valence-band top, the formation energy is 2.51 eV at a charge of 0. By these runs that charge is never stable.", "The remaining notes are on the crystal's structure and ground state.", "At its size, the gap in r²SCAN is typically 20 to 40% too narrow, by our tests, and can be under half the real one."]}, "run_times": {"this_property": ["Our DFT code, r²SCAN single point (2 atoms, 6×6×6 k-mesh): 3 s on 4 vCPUs (AMD EPYC).", "Our DFT code, HSE06 single point with band energies (2 atoms, 7×7×7 k-mesh, bands at 1 k-point): 8 s on 16 vCPUs (AMD EPYC).", "Our DFT code, r²SCAN single point with band energies (2 atoms, 7×7×7 k-mesh, bands at 4 k-points): 4 s on 4 vCPUs (AMD EPYC).", "Our DFT code, r²SCAN DFPT Γ-point phonons, permittivity and Born charges with their ground state (2 atoms, 8×8×8 k-mesh, further k-points of its own for the field's response): 16 s on 4 vCPUs (Intel Xeon).", "pydefect, finite-size charge corrections, 24 runs: 1 to 3 s each on 4 vCPUs, summing to 52 s.", "Its runs, timed or not, include those on the perfect crystal, and any on an element, but not those behind its hull of competing phases."]}}